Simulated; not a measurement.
{"formula": "TaRh3Zn2", "space_group": "P4/mmm", "property": "plasma frequency and Fermi velocity", "method": {"name": "r²SCAN", "program": "The DFT code and BoltzTraP2 26.3.1", "known_error": "In our tests on 28 metals, its plasma frequencies missed the measured ones by 13% in the median and were mostly too high, most of all in the magnets Fe and FeSn, at 1.7 and 2.6 times the measured."}, "notes": ["BoltzTraP2 interpolated the bands from 9900 irreducible k-points. The sums over the Fermi surface are at 300 K, without spin–orbit coupling. The plasma frequency is Drude's, unscreened. All electrons are taken to have one mean free path λ, which isn't calculated. Correlations that make electrons heavier are left out."], "caution": "The crystal's structure or ground state is in some doubt; see the notes after the results.", "values": {"plasma_frequency_eV": 2.82, "rms_fermi_velocity_1e5_m_per_s": 3.93, "resistivity_times_mean_free_path_1e-16_ohm_m2": 27.8, "lowest_plasma_frequency_eV": 2.66, "highest_plasma_frequency_eV": 2.9, "resistivity_times_mean_free_path_along_best_axis_1e-16_ohm_m2": 24.2, "resistivity_times_mean_free_path_along_worst_axis_1e-16_ohm_m2": 39.5}, "structure": {"cell": {"a": 3.136, "c": 8.734}, "sites": [["Ta", "1a", 0, 0, 0], ["Rh", "1d", 0.5, 0.5, 0.5], ["Rh", "2h", 0.5, 0.5, 0.1678], ["Zn", "2g", 0, 0, 0.3446]], "relaxed_in": "r²SCAN", "starting_structure": "a calculated one from the Alexandria database"}, "ground_state": {"method": "r²SCAN", "program": "dft", "energy_above_hull_meV_per_atom": 77, "magnetic_order": "none"}, "notes_on_the_results": {"notes": ["The plasma frequency is 2.90 eV in the ab plane and 2.66 along c, with a root mean square of 2.82. On their own k-mesh, these sums have 0.28 states per eV and atom at the Fermi level.", "The resistivity times λ is 24.2 × 10⁻¹⁶ Ω m² in the ab plane and 39.5 along c, with a harmonic mean of 27.8.", "The remaining notes are on the crystal's structure and ground state.", "Another structure of this formula, one from Alexandria in space group Cmmm, lies 70 meV per atom below the crystal."]}, "run_times": {"this_property": ["r²SCAN single point with band energies, 7 runs (6 atoms, 486 k-points): from 19 s (bands at 98 k-points) to 37 s (bands at 320 k-points) on 4 vCPUs (Intel Xeon), summing to 3.5 min.", "r²SCAN single point with band energies, 10 runs (6 atoms, 486 k-points): from 5 s (bands at 544 k-points) to 27 s (bands at 1,650 k-points) on 16 vCPUs, summing to 2.6 min.", "BoltzTraP2, band interpolation and Boltzmann transport, 4 runs (6 atoms, 5 bands): from 3 s (98 irreducible k-points) to 17 s (1,416 irreducible k-points) on 4 vCPUs (AMD EPYC), summing to 29 s.", "BoltzTraP2, band interpolation and Boltzmann transport, 2 runs (6 atoms, 5 bands): 66 s (3,795 irreducible k-points) and 9.2 min (9,900 irreducible k-points) on 32 vCPUs (AMD EPYC).", "Together these used 6.4 vCPU-hours."]}}